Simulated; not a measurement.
{"step": "HCOOH* → HCOO* + H*", "face": "Ir(211)", "about": "Part of a network of reactions for the thermal atomic layer deposition of Ir on itself. The slab was cut from the crystal at rev-vdW-DF2's lattice (a = 3.859 Å), and is 8.5 Å thick, with its lowest 50% of atoms held. It has (111) terraces three atoms wide, between (100) steps. In rev-vdW-DF2's tests of this slab with Cl, CO and an adatom, a finer k-mesh than the energies' moved an energy of adsorption by up to 0.008 eV (0.4%), a wider cell (where the site was the same) by 0.009 eV (0.5%), and more held layers by 0.02 eV (1.2%), where the percentages are of those energies' mean size.", "method": "Plane-wave PAW DFT in our DFT code. rev-vdW-DF2 made the structures and vibrations, from starts that learned potentials proposed, and r²SCAN+rVV10, optB88-vdW and RPBE are single points on those structures. optB88-vdW is close kin to rev-vdW-DF2, so their agreement shows little, and RPBE has no dispersion, so it binds large fragments too weakly. A star marks what is adsorbed. Each fragment is alone in its cell on a clean face, where a film that grows is crowded and rough. Energies are electronic, with no zero-point energy unless they say so. The slab is Ir72, with its lowest 36 atoms held, in a cell of 1.09 nm² by 25 Å, with a dipole correction. Its k-mesh is 2×2 shifted for structures and 3×3 shifted for energies, which are extrapolated from a Gaussian smearing of 0.2 eV. Each energy had a search for lower electronic states. rev-vdW-DF2's also tested for a magnet, and the other methods have spin only where it found one. Wavenumbers are with the slab held still, so by the reduced mass the stretch of a bond to one of its atoms is too low, by up to about half where that atom is much the lighter. Reactants and products are each at their lowest found, and apart, from runs that aren't among those timed here. Free molecules and solids were relaxed in rev-vdW-DF2 too, in cells and meshes of their own, and each method has one cutoff for them and the slab. Atoms count as bonded within 1.22 times the sum of their covalent radii plus 0.1 Å, and hollows of different stacking aren't told apart.", "search": "The learned potential PET-MAD began 18 scans and 40 guesses with the bonds half made, and refined the lowest, which it also tried at 24 other places. Another learned potential climbed from 32 copies of the lowest tops. DFT tried 3 of the lowest paths, and a lower one may exist. Moves between sites and conformers are taken to be faster than the step. One calculator jumped between all these structures, which is the likely cause of any warning on its trajectory's energy.", "known_errors": ["Against 15 barriers of small molecules on Ru, Rh, Ir and NiAl, derived from measurements (three are those of functionals that match molecular beams, one of them RPBE), the mean absolute error was 0.41 eV (46% of the mean size) in rev-vdW-DF2, 0.50 (55%) in r²SCAN+rVV10, 0.35 (39%) in optB88-vdW and 0.16 (18%) in RPBE. On average rev-vdW-DF2 put the 7 from the gas 0.56 eV (77%) too low, the 5 splittings on the surface 0.29 eV (31%) too low and the 3 recombinations 0.28 eV (22%) too high. In rev-vdW-DF2, 29 differences between them of over 0.2 eV (0.87 on average) were 58% off, and 86% had the right sign. So rev-vdW-DF2 missed our pass mark (0.2 eV and 25%, with differences under 50% off and 85% right in sign). RPBE met it. Trends between faces are barely tested. No measured case had a halogen, a precursor or a large ligand, or was on Mo or a silicide.", "A random 162 steps were searched again on PET-MAD alone, about three times as hard and from another seed. In rev-vdW-DF2 its top was over 0.1 eV lower (about 14% of a typical barrier) in 24, and that much higher in 11. Only 10 of the lower ones were converged saddles that lead to the products, and those were at most 0.5 eV lower.", "As a test of the program alone, VASP made r²SCAN+rVV10 single points on the same structures for 1099 steps of smaller fragments without spin. Its barriers differed from our DFT code's by a mean 0.004 eV (0.6% of their mean size), and by at most 0.03."], "outcome": "The top is a saddle that was converged on DFT's forces, with a negative curvature along its mode. DFT relaxations from its two sides gave the structures before and after it. Those could stop at 0.05 eV/Å, so either may be a shelf and no true minimum.", "top_above_the_reactants_eV": {"rev-vdW-DF2": 0.24, "r²SCAN+rVV10": 0.28, "optB88-vdW": 0.24, "RPBE": 0.2, "range": "0.08 eV, 33% of their mean size (0.04 eV without RPBE)"}, "top_above_the_free_molecule_eV": {"rev-vdW-DF2": -0.87, "r²SCAN+rVV10": -1.07, "optB88-vdW": -0.89, "RPBE": -0.27, "range": "0.80 eV, 103% of their mean size (0.20 eV without RPBE)", "signs": "agree"}, "reaction_energy_eV": {"rev-vdW-DF2": -1.2, "r²SCAN+rVV10": -1.36, "optB88-vdW": -1.18, "RPBE": -1.13, "range": "0.23 eV, 19% of their mean size (0.18 eV without RPBE)", "signs": "agree"}, "rates": {"about": "By transition-state theory, at kT/h over the highest in free energy of the top and the two sides, with no tunnelling, diffusion or count of equivalent paths. Where two fragments meet, a constant is per site, and is to be multiplied by both coverages. The adsorbate's atoms vibrate harmonically on a rigid slab, with imaginary modes and those under 50 cm⁻¹ raised to that, which understates the entropy of what is loosely bound.", "°C": [200, 300, 400], "forward": {"rev-vdW-DF2_zero_point_change_to_the_top_eV": -0.15, "rev-vdW-DF2_prefactor_over_the_top_at_300_°C_per_s": "3.5e+12", "log10_rate_constant_per_s": {"rev-vdW-DF2": [11.6, 11.8, 11.9], "r²SCAN+rVV10": [11.2, 11.4, 11.7], "optB88-vdW": [11.6, 11.8, 12.0], "RPBE": [12.0, 12.1, 12.2], "range": [0.8, 0.7, 0.5], "range_without_RPBE": [0.4, 0.4, 0.3]}}, "backward": {"rev-vdW-DF2_zero_point_change_to_the_top_eV": -0.05, "rev-vdW-DF2_prefactor_over_the_top_at_300_°C_per_s": "1.9e+13", "log10_rate_constant_per_s": {"rev-vdW-DF2": [-1.6, 1.1, 2.9], "r²SCAN+rVV10": [-3.7, -0.7, 1.4], "optB88-vdW": [-1.3, 1.3, 3.1], "RPBE": [-0.4, 2.1, 3.8], "range": [3.3, 2.8, 2.4], "range_without_RPBE": [2.4, 2.0, 1.7]}}, "from_the_gas": {"about": "Of an ideal gas that is trapped at every collision, and then either leaves or takes this step, on 15 sites a nm².", "collisions_per_site_and_s_at_10_Pa": [12000.0, 11000.0, 10000.0], "log10_chance_per_collision": {"rev-vdW-DF2": [0.0, 0.0, 0.0], "r²SCAN+rVV10": [0.0, 0.0, 0.0], "optB88-vdW": [0.0, 0.0, 0.0], "RPBE": [-0.3, -0.7, -1.0], "range": [0.3, 0.7, 1.0], "range_without_RPBE": [0.0, 0.0, 0.0]}}}, "in_rev-vdW-DF2": {"apart": {"HCOOH*": "O to 1 Ir", "H*": "H to 2 Ir", "HCOO*": "O to 1 Ir (×2)"}, "along_the_path": {"before": {"eV_against_the_top_on_the_structures_mesh": -0.22, "parting_O4–H5_Å": 1.02, "bonded": "O to 1 Ir"}, "top": {"eV_against_the_top_on_the_structures_mesh": 0.0, "parting_O4–H5_Å": 1.57, "bonded": "O to 1 Ir; H to 1 Ir"}, "after": {"eV_against_the_top_on_the_structures_mesh": -0.13, "parting_O4–H5_Å": 3.55, "bonded": "O to 1 Ir; H to 1 Ir"}}, "at_the_top": {"bonds_to_the_slab_Å": {"O1–Ir(s)": [2.03], "H5–Ir(s)": [1.67]}, "own_bonds_Å": {"O1–C2": 1.3, "C2–H3": 1.11, "C2–O4": 1.24}, "bader_charge_e": -0.32, "bader_charges_e": {"O1": -1.06, "C2": 1.58, "H3": 0.08, "O4": -1.07, "H5": 0.15}, "work_function_eV": {"clean": 5.53, "with_it": 5.43}, "d_band_centre_of_the_bonded_atoms_when_clean_eV": -1.9, "largest_move_of_a_slab_atom_Å": 0.07, "wavenumbers_cm-1": "88i 41 80 110 263 352 499 566 735 966 1178 1309 1371 1678 2913", "structure_Å": "O1 0.00 0.00 2.02; C2 -0.23 1.01 2.80; H3 0.26 0.87 3.79; O4 -0.88 2.04 2.59; H5 -1.76 1.96 1.29; Ir(s) -0.48 -0.27 0.06; Ir(s) -2.63 1.41 -0.01"}}, "notes": ["No barrier was sought between the gas and its adsorbed state."], "run_times": ["a search for a fragment's poses with the learned potential PET-MAD (77 atoms): 428 s on 16 vCPUs (AMD EPYC).", "a search for a step's saddles with the learned potential PET-MAD (77 atoms): 1,632 s on 16 vCPUs (AMD EPYC).", "rev-vdW-DF2 search for a saddle and its ends in our DFT code, with the learned potential PET-MAD choosing the steps (77 atoms): 780 s on 16 vCPUs (AMD EPYC).", "rev-vdW-DF2 relaxation of a slab in our DFT code (72 atoms): 37 s on 16 vCPUs (AMD EPYC).", "rev-vdW-DF2 single point on a slab in our DFT code, with a search for lower electronic states, 3 runs (72 to 77 atoms): 23 to 569 s each on 16 vCPUs (AMD EPYC, Intel Xeon).", "r²SCAN+rVV10 single point on a slab in our DFT code, with a search for lower electronic states, 2 runs (72 to 77 atoms): 120 to 362 s each on 16 vCPUs (AMD EPYC, Intel Xeon).", "optB88-vdW single point on a slab in our DFT code, with a search for lower electronic states, 2 runs (72 to 77 atoms): 48 to 110 s each on 16 vCPUs (AMD EPYC).", "RPBE single point on a slab in our DFT code, with a search for lower electronic states, 2 runs (72 to 77 atoms): 37 to 40 s each on 16 vCPUs (AMD EPYC).", "searches for saddles and their ends with a learned potential, and not DFT (77 atoms): 24 s on one shared H100.", "rev-vdW-DF2 force constants of an adsorbate by finite differences in our DFT code (77 atoms): 711 s on 16 vCPUs (AMD EPYC)."]}